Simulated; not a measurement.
{"formula": "Hf2MoCo3", "space_group": "P6_3/mmc", "property": "magnetic ground state among collinear orders", "method": {"name": "r²SCAN", "program": "dft", "known_error": "On metals of V to Ni other than oxides and halides in our tests, it told rightly whether a magnet has a net moment or is an antiferromagnet in 82 of 96, made strong magnets' net moments 14% too large on average, and gave moments to 13 of 22 that have no magnetic order. Its competing phases and elements may have used any of our builds. Put on one zero, their energies agreed within 0.13 meV per atom in nine of ten, but about one magnetic run in fifty ended in another state."}, "notes": ["The moments are spins alone, and a site's is that within a sphere whose radius is about 0.4 of its atom's shortest bond.", "The values with spin–orbit coupling rest on a further run, with no atom moved and the spins started along c. All the others leave it out.", "r²SCAN puts the magnetic metals Cr, Fe and Co too low in energy beside many of their compounds, so one that has been made can seem unstable, most of all where that element is among its competing phases.", "Plain r²SCAN's moments in the antiferromagnetic metals that we tested were about right where the measured ones are large, but 1 to 2 μB too high where those are about 2 μB or less. Plain r²SCAN also gives moments, small or large, to many metals that have no magnetic order."], "caution": "Some of these results are doubtful; see the notes after them.", "values": {"magnetic_order": "antiferromagnetic", "kind_of_order_is_decided_in_this_method": true, "net_moment_μB_per_formula_unit": 0.0, "site_moments_μB": {"Hf": [0.03, -0.03], "Mo": [0.08, -0.08], "Co": [1.47, -1.47, 1.31, -1.31]}, "with_spin_orbit": {"sizes_of_spin_moments_μB": {"Co": {"from": 1.31, "to": 1.47}}}, "without_it_on_the_same_k_points": {"sizes_of_spin_moments_μB": {"Co": {"from": 1.31, "to": 1.47}}}, "list_of_orders": [{"order": "the ground state's order (spins opposed in none of the Co–Co pairs at 2.42 Å, 2/3 at 2.61 Å and 2/3 at 4.31 Å)", "energy_meV_per_magnetic_atom": -16.2}, {"order": "spins opposed in none of the Co–Co pairs at 2.42 Å, none at 2.61 Å and half at 4.31 Å", "energy_meV_per_magnetic_atom": -8.7}, {"order": "spins opposed in none of the Co–Co pairs at 2.42 Å, none at 2.61 Å and all at 4.31 Å", "energy_meV_per_magnetic_atom": -7.4}, {"order": "parallel spins", "energy_meV_per_magnetic_atom": 0}]}, "structure": {"cell": {"a": 5.033, "c": 8.07}, "sites": [["Hf", "4f", "1/3", "2/3", 0.0609], ["Mo", "2a", 0, 0, 0], ["Co", "6h", 0.8272, 0.6544, 0.25]], "relaxed_in": "r²SCAN", "starting_structure": "a calculated one, made by putting other elements into a structure from the Materials Project or the Crystallography Open Database and relaxing it with the learned potential PET-OMat"}, "ground_state": {"method": "r²SCAN", "program": "dft", "energy_above_hull_meV_per_atom": 95}, "notes_on_the_results": {"notes": ["By their coarse meshes of k-points, the list's energies can be several meV off.", "Spins are parallel out to 2.42 Å, and opposed in 2/3 of the Co–Co pairs at 2.61 Å.", "This is the lowest state found from 14 collinear starts. The list's distances and energies, per Co, are from rougher runs with fewer k-points, on the structure relaxed from parallel spins. With the two compared states relaxed and with the full k-points, this state lies 24 meV per Co below parallel spins. The list leaves out further states, from +14.5 up.", "In its magnetic order, a distortion strains the crystal by up to 1.3% and shifts atoms by up to 0.04 Å, which is averaged out in the structure that is given."]}}